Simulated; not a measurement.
{"formula": "Ag2MgSiS4", "space_group": "I-4", "property": "point defect", "of": {"defect": "interstitial H"}, "method": {"name": "r²SCAN supercell at one k-point, searched from several starting structures in PBEsol, corrected for its size, and set against HSE06's band edges", "program": "VASP 6.6.1, with our DFT code for the band edges and the permittivity, and pydefect 0.10.1 for the correction", "known_error": "Hydrogen's levels were 0.07 eV from measured ones on average in eight semiconductors; formation energies were 0.5 eV off for Schottky and Frenkel pairs, nearly all in halides, and a like calculation of neutral oxygen vacancies was 0.8 eV off."}, "notes": ["Charges from +1 to −1 were calculated, in a supercell of 48 atoms whose images lie 10.5 Å apart. There, at one mean-value k-point, away from Γ, VASP relaxed eleven defect structures with PBEsol, and then, with r²SCAN, the best at each charge that the defect held. A relaxation stops, often at its first step in the second functional, once it is predicted to gain under 4 meV more in the first or 8 meV in the second, and that gain is counted. One that runs out of steps may have up to 50 meV left. The size correction (after Kumagai and Oba) uses a static permittivity of 7.3 to 7.9 by axis.", "H₂ is taken as no richer than at 1000 K and 1 bar, and all else is at 0 K. Steam and hydrogen's other gaseous compounds are counted only as solids at 0 K, so in a crystal that hydrogen reduces easily the true formation energy is higher.", "Only its likeliest places were calculated, so a lower one may have been missed. Only the nearest neighbours are listed, so longer bonds may be left out. HSE06 often makes so wide a gap too narrow, by a few tenths of an eV or, in the widest, by over 2 eV, so levels may lie further from one edge or both than is given, and one just inside the true gap may be missed. The edges' error also passes into the formation energies of charged states, and of those with a shallow or localised carrier.", "The remaining notes are on the crystal's structure and ground state.", "r²SCAN puts Cu's and Ag's filled d levels too high, so such a compound's gap is typically 0.6 to 1.1 eV too narrow, and can close."], "values": {"host_band_gap_eV": 2.93, "stable_charges": [1, -1], "transition_levels": [{"charges": "+1/-1", "above_valence_band_eV": 1.8, "below_conduction_band_eV": 1.13}], "formation_energy_with_fermi_level_at_valence_band_top_eV": {"+1": 0.22, "-1": 3.82}, "formation_energy_with_fermi_level_in_mid_gap_eV": 1.69, "growth_for_these_energies": {"favours_the_defect": "most", "chemical_potentials_from_elements_at_0_K_eV": {"H": -0.71}, "in_equilibrium_with": ["H₂ gas at 1000 K and 1 bar"]}}, "structure": {"cell": {"a": 5.714, "c": 10.617}, "sites": [["Ag", "2a", 0, 0, 0], ["Ag", "2c", 0, 0.5, 0.25], ["Mg", "2b", 0, 0, 0.5], ["Si", "2d", 0, 0.5, 0.75], ["S", "8g", 0.2088, 0.276, 0.6348]], "relaxed_in": "r²SCAN", "starting_structure": "a calculated one from the Alexandria database"}, "ground_state": {"method": "r²SCAN", "program": "our DFT code", "energy_above_hull_meV_per_atom": 6, "magnetic_order": "none"}, "notes_on_the_results": {"notes": ["Aligned by the mean electrostatic potential, HSE06's valence-band top lies 0.53 eV below r²SCAN's, and its conduction-band bottom 0.16 eV above r²SCAN's, whose gap is 2.24 eV with the supercell's settings. Unless it is said below, a deep level stays put while those edges move, so its depth changes by that edge's shift.", "The level (+1/−1) takes more than one electron at once (negative U), and there the charge 0 lies 0.44 eV higher with its electron self-trapped (and its self-interaction taken out).", "At a charge of +1, it has 1 S at 1.37 Å, and one Ag atom has moved 0.7 Å away from it. At a charge of −1, it has 1 Si at 1.53 Å.", "The following capture's numbers are only for information, and aren't settled, since one of its two states is never stable. At a charge of 0 the defect can capture a hole from the valence-band top, which frees 2.24 eV. The atoms then move, by 4.5 amu^½ Å in mass-weighted distance, and give 1.08 eV to phonons, so the emission peaks at 1.17 eV. Of that relaxation, 0.11 eV is the correction for the cell's size, mostly for the ions' polarisation beyond it. The motion and its forces are only those within the cell. By the forces that set off that motion, the phonons' mean energy is 90 meV, and so the Huang–Rhys factor is 12. That makes the band 0.73 eV wide at half its height in the cold, and 0.75 eV at 300 K. The two states' parabolas cross 0.32 eV up, which is the classical barrier to capture without light. Any error in HSE06's gap passes into these energies. This capture is at the level (+1/0), 2.24 eV above the valence-band top and 0.69 eV below the conduction-band bottom. That isn't among the levels above, since the state at a charge of 0 misses being stable by 0.44 eV where it comes nearest. In that state the electron traps itself. 31% of its orbital is on one Ag, with 31% in all on two S and 16% on one H nearby. The Ag's 3 bonds to S, of 2.48 to 2.51 Å, change by between −0.01 and +0.14 Å. The Ag moves 0.37 Å relative to those neighbours. Of the atoms that hold it, one Ag and one H close from 2.25 to 1.75 Å. Another bond of 1.37 Å, between one H and one S, lengthens by 0.41 Å.", "With the Fermi level at the valence-band top, the formation energy is 2.46 eV at a charge of 0. By these runs that charge is never stable."]}, "run_times": {"this_property": ["Our DFT code, r²SCAN single point (8 atoms, 4×4×4 k-mesh): 7 s on 4 vCPUs (Intel Xeon).", "Our DFT code, HSE06 single point with band energies (8 atoms, 4×4×4 k-mesh, bands at 1 k-point): 26 s on 16 vCPUs (Intel Xeon).", "Our DFT code, r²SCAN single point with band energies (8 atoms, 5×5×5 k-mesh, bands at 4 k-points): 6 s on 4 vCPUs (Intel Xeon).", "Our DFT code, r²SCAN DFPT Γ-point phonons, permittivity and Born charges with their ground state (8 atoms, 5×5×5 k-mesh, further k-points of its own for the field's response): 38 s on 16 vCPUs (Intel Xeon).", "pydefect, finite-size charge corrections, 15 runs: 2 to 3 s each on 4 vCPUs (AMD EPYC), summing to 40 s.", "Its runs, timed or not, include those on the perfect crystal, and any on an element, but not those behind its hull of competing phases."]}}